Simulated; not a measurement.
{"formula": "C13H10N4O", "space_group": "P-1", "property": "effective masses", "method": {"name": "r²SCAN+rVV10 without spin–orbit coupling or phonons, as the bare bands' conductivity masses, averaged over each edge's carriers at 300 K", "program": "The DFT code and BoltzTraP2 26.3.1"}, "notes": ["A carrier's mass is the harmonic mean over directions.", "The distance to the next band is the least at one k-point, among the states within 0.1 eV of the edge.", "A density-of-states mass gives the effective density of states at 300 K, and can lie under the conductivity mass where a band isn't parabolic.", "Values are capped at 50 mₑ. A heavier mass is only rough, and the interpolation's noise can make it far too light.", "Coordinates of k are in the reciprocal axes of the conventional cell.", "The remaining notes are on the crystal's structure and ground state.", "In a crystal of molecules, the gap in r²SCAN+rVV10 was typically 35 to 45% narrower than by G₀W₀ in our tests."], "caution": "Some of these results are doubtful; see the notes after them.", "structure": {"cell": {"a": 6.817, "b": 8.014, "c": 9.645, "alpha": 86.42, "beta": 78.78, "gamma": 90.27}, "sites": [["C", "2i", 0.0513, 0.3404, 0.2118], ["C", "2i", 0.0555, 0.2742, 0.3553], ["C", "2i", 0.0983, 0.7011, 0.5303], ["C", "2i", 0.1303, 0.5569, 0.8026], ["C", "2i", 0.1464, 0.1583, 0.5501], ["C", "2i", 0.1595, 0.7836, 0.2717], ["C", "2i", 0.2083, 0.1852, 0.4059], ["C", "2i", 0.2217, 0.9198, 0.0562], ["C", "2i", 0.263, 0.092, 0.6445], ["C", "2i", 0.2895, 0.6194, 0.5423], ["C", "2i", 0.317, 0.6172, 0.6962], ["C", "2i", 0.3791, 0.8137, 0.0138], ["C", "2i", 0.4127, 0.6895, 0.1124], ["H", "2i", 0.094, 0.4265, 0.7871], ["H", "2i", 0.1519, 0.558, 0.9117], ["H", "2i", 0.1851, 0.02, 0.985], ["H", "2i", 0.288, 0.4923, 0.5061], ["H", "2i", 0.3483, 0.1452, 0.3455], ["H", "2i", 0.352, 0.7446, 0.7188], ["H", "2i", 0.4144, 0.6844, 0.4709], ["H", "2i", 0.4451, 0.5403, 0.7083], ["H", "2i", 0.473, 0.8277, 0.9098], ["H", "2i", 0.4672, 0.3983, 0.9138], ["O", "2i", 0.1869, 0.3184, 0.1114], ["N", "2i", 0.0432, 0.7711, 0.4106], ["N", "2i", 0.1106, 0.9063, 0.1868], ["N", "2i", 0.301, 0.6713, 0.2427], ["N", "2i", 0.3792, 0.0421, 0.7096]], "relaxed_in": "r²SCAN+rVV10", "starting_structure": "a measured one from the Crystallography Open Database"}, "values": {"electron_mass_mₑ": 2.5, "electron_masses_by_direction_mₑ": {"at 16° from [11−1]": 1.2, "at 15° from [111]": 4.6, "at 17° from [1−10]": 7.5}, "electron_density_of_states_mass_mₑ": 4.0, "effective_density_of_conduction_states_at_300_K_per_cm3": 2e+20, "conduction_bottom_at": "zone-boundary point k = (0.5, −0.5, 0)", "distance_to_the_next_conduction_band_eV": 0.11, "hole_mass_mₑ": "over 50", "hole_masses_by_direction_mₑ": {"at 8° from the normal to the bc plane": 39, "at 17° from the normal to the ac plane": 47, "at 16° from c": "over 50"}, "hole_density_of_states_mass_mₑ": 18, "effective_density_of_valence_states_at_300_K_per_cm3": 1.9e+21, "valence_top_at": "zone-boundary point k = (0.5, −0.5, 0)", "distance_to_the_next_valence_band_eV": 0.01}, "ground_state": {"method": "r²SCAN+rVV10", "program": "dft", "energy_above_hull_meV_per_atom": 247, "magnetic_order": "none"}, "notes_on_the_results": {"notes": ["Holes, whose edge lies at the zone-boundary point k = (0.5, −0.5, 0): 39.0 mₑ at 8° from the normal to the bc plane, 47.1 at 17° from the normal to the ac plane and 93 at 16° from c, with a harmonic mean of 52. Their density-of-states mass, with all bands and valleys, is 18.2 mₑ. At the edge's own wavevector, the next band lies 0.12 eV lower. Among the states within 0.1 eV of the edge, that vertical distance falls to about 0.01 eV.", "HSE06 puts the valence top at zone-boundary point k = (0, 0, 0.5), so the holes' masses may differ from these.", "The remaining notes are on the crystal's structure and ground state.", "Its volume ends 5% smaller than in the measured structure from which it began. The calculation leaves out thermal and zero-point expansion."], "on_the_method": {"known_error": "We have no test on crystals of molecules or on bands as narrow as its holes', whose masses depend strongly on the functional, and whose real carriers often hop as small polarons."}}, "run_times": {"this_property": ["r²SCAN+rVV10 single point with band energies, 6 runs (56 atoms, 24 k-points): from 9 s (bands at 1 k-point) to 91 s (bands at 320 k-points) on 16 vCPUs, summing to 4.1 min.", "BoltzTraP2, band interpolation and Boltzmann transport (56 atoms, 9 bands, 593 irreducible k-points): 9 s on 4 vCPUs (AMD EPYC).", "Together these used 66 vCPU-minutes."]}}